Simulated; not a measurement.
{"formula": "BaIn2O4", "space_group": "P2_1/m", "property": "point defect", "of": {"defect": "interstitial O"}, "method": {"name": "HSE06 supercell at one k-point, with the atoms held where r²SCAN left them after a search in PBEsol, and corrected for its size", "program": "VASP 6.6.1, with our DFT code for the band gap and the permittivities, and pydefect 0.10.1 for the correction"}, "notes": ["Charges from +2 to −2 were calculated, in a supercell of 70 atoms whose images lie 10.2 Å apart. There, at one mean-value k-point, away from Γ, VASP relaxed 17 defect structures with PBEsol, and then, with r²SCAN, the best at each charge that the defect held. A relaxation stops, often at its first step in the second functional, once it is predicted to gain under 4 meV more in the first or 8 meV in the second, and that gain is counted. One that runs out of steps may have up to 50 meV left. The size correction (after Kumagai and Oba) uses a static permittivity of 10.5 to 13.6 by axis.", "Each charge's spin was chosen at a k-point that splits degenerate levels, and in PBEsol unless another came close there, so a higher one may be the true one. Only its likeliest places were calculated, so a lower one may have been missed. Only the nearest neighbours are listed, so longer bonds may be left out.", "The remaining notes are on the crystal's structure and ground state.", "The gap in r²SCAN is typically 20 to 30% too narrow, by our tests."], "caution": "Some of these results are doubtful; see the notes after them.", "structure": {"cell": {"a": 6.379, "b": 4.352, "c": 8.09, "beta": 101.19}, "sites": [["Ba", "2e", 0.2315, 0.25, 0.4267], ["In", "2e", 0.3457, 0.25, 0.8684], ["In", "2e", 0.8442, 0.25, 0.8883], ["O", "2e", 0.0396, 0.25, 0.6946], ["O", "2e", 0.1454, 0.25, 0.0702], ["O", "2e", 0.5593, 0.25, 0.6895], ["O", "2e", 0.6376, 0.25, 0.0693]], "relaxed_in": "r²SCAN", "starting_structure": "a calculated one from the Open Quantum Materials Database"}, "values": {"host_band_gap_eV": 3.7, "stable_charges": [2, 0, -1, -2], "transition_levels": [{"charges": "+2/0", "above_valence_band_eV": 0.76, "below_conduction_band_eV": 2.95}, {"charges": "0/-1", "above_valence_band_eV": 2.47, "below_conduction_band_eV": 1.23}, {"charges": "-1/-2", "above_valence_band_eV": 2.77, "below_conduction_band_eV": 0.93}]}, "ground_state": {"method": "r²SCAN", "program": "our DFT code", "energy_above_hull_meV_per_atom": 0, "magnetic_order": "none"}, "notes_on_the_results": {"notes": ["VASP then ran HSE06 on five of the defect's structures and on the perfect cell, with the atoms held. Those are the states that were stable in r²SCAN or might become so, and the hybrid hasn't tested any other charge. The valence-band top is the perfect cell's highest level, moved by r²SCAN's step from its k-point to the true top, and the gap of 3.7 eV is HSE06's by our DFT code.", "As the Fermi level rises through the gap, the defect's charge goes from +2 to 0, then −1, then −2. (+2/0) lies 0.76 eV above the valence-band top and 2.95 eV below the conduction-band bottom. It takes more than one electron at once (negative U), and there the charge +1 lies 0.31 eV higher. (0/−1) lies 2.47 eV above the valence-band top and 1.23 eV below the conduction-band bottom. (−1/−2) lies 2.77 eV above the valence-band top and 0.93 eV below the conduction-band bottom.", "Counting from the valence-band top, the study from r²SCAN's energies, in the same gap, has (+2/+1) at 0.71 eV; (+1/0) at 0.74 eV; (0/−1) at 2.24 eV; (−1/−2) at 2.75 eV.", "At a charge of −2, it has 1 In at 2.33 Å, 4 Ba at 2.51 to 2.97 Å and 2 O at 2.68 to 2.83 Å. At a charge of −1, with one unpaired electron and 85% of the atoms' spin on one O, it has 7 O at 2.52 to 2.96 Å, 4 Ba at 2.63 to 2.99 Å and 2 In at 2.91 Å. At a charge of 0, it has 1 O at 1.49 Å. At a charge of +2, it has 2 O at 1.49 Å.", "At a charge of +1, HSE06 leaves a force of 2.5 eV/Å, net of any in the perfect cell, on an atom of a localised state that misses being stable by 0.31 eV, so that state might gain up to some tenths of an eV by relaxing.", "HSE06 often makes so wide a gap too narrow, by a few tenths of an eV or, in the widest, by over 2 eV, so levels may lie further from one edge or both than is given, and one just inside the true gap may be missed."], "on_the_method": {"known_error": "This sort of defect wasn't checked systematically, but donors' levels deeper than 0.1 eV were 0.3 eV from measured ones on average, and anion vacancies' 0.5 eV."}}, "run_times": {"this_property": ["Our DFT code, r²SCAN single point (14 atoms, 48 k-points): 9 s on 4 vCPUs (AMD EPYC).", "Our DFT code, HSE06 single point with band energies (14 atoms, 50 k-points, bands at 1 k-point): 73 s on 16 vCPUs (AMD EPYC).", "Our DFT code, r²SCAN single point with band energies (14 atoms, 80 k-points, bands at 4 k-points): 11 s on 4 vCPUs (AMD EPYC).", "Our DFT code, r²SCAN DFPT Γ-point phonons, permittivity and Born charges with their ground state (14 atoms, 72 k-points, further k-points of its own for the field's response): 38 s on 16 vCPUs (AMD EPYC).", "pydefect, finite-size charge corrections, 20 runs: 2 to 3 s each on 4 vCPUs (AMD EPYC), summing to 49 s.", "Its runs, timed or not, include those on the perfect crystal, and the semilocal search for the defect's structures."]}}